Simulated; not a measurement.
{"material": "amorphous Ta₅₀Ba₃₀Al₂₀ oxide", "nominal_atomic_percent": {"Al": 7.02, "Ba": 10.53, "O": 64.91, "Ta": 17.54}, "how_its_cells_were_made": "The learned potential PET-MAD-S 1.6 cooled 6 melts of about 98 atoms (starting temperature 4300 to 4500 K) at 95 to 99 K/ps, with its pressure corrected to DFT's, to 45% of their starting temperature, and then to 300 K in a few ps. VASP, in r²SCAN+rVV10 without spin, then relaxed each glass's atoms and volume at 0 K. Springs kept the hot anions from pairing. So fast a quench leaves more disorder than a real glass has, and the composition may really crystallise or unmix.", "cell": "Number 6 of 6. One cell's values scatter about the glass's.", "atoms_in_the_cell": {"Al": 7, "Ba": 10, "O": 63, "Ta": 17}, "structure": {"method": "A learned potential's quench, last relaxed in r²SCAN+rVV10 by our DFT code.", "cubic_cell_side_angstrom": 11.478, "positions_angstrom": {"Al": [[7.6, 9.16, 7.54], [4.09, 3.24, 0.45], [4.61, 1.6, 3.36], [6.53, 2.26, 5.98], [2.92, 3.98, 3.01], [6.23, 0.52, 8.3], [11.33, 7.15, 10.08]], "Ba": [[10.64, 3.58, 10.43], [4.92, 8.42, 10.06], [2.49, 0.7, 9.78], [8.44, 2.06, 2.5], [2.35, 6.61, 4.73], [5.17, 4.18, 8.9], [9.58, 4.13, 6.14], [2.28, 9.29, 1.18], [10.04, 7.38, 1.87], [8.97, 10.73, 10.59]], "O": [[9.94, 1.28, 0.37], [9.65, 4.15, 3.49], [1.08, 5.68, 9.84], [0.09, 9.12, 6.19], [5.99, 9.6, 0.84], [2.91, 10.28, 6.32], [11.04, 6.32, 6.45], [7.97, 6.97, 0.3], [4.09, 4.52, 4.15], [0.7, 7.95, 8.73], [0.76, 11.37, 2.81], [6.72, 4.01, 5.6], [3.79, 6.28, 8.95], [6.35, 0.05, 9.98], [1.44, 8.89, 3.59], [2.88, 9.62, 9.05], [11.43, 4.81, 1.06], [3.34, 7.02, 0.23], [2.21, 4.93, 7.05], [7.11, 5.72, 9.87], [2.13, 1.55, 7.03], [9.96, 11.16, 4.18], [9.95, 6.01, 9.51], [4.52, 0.44, 7.78], [8.39, 3.95, 0.41], [9.92, 8.26, 10.57], [9.9, 0.08, 6.79], [5.11, 1.38, 5.27], [8.52, 6.69, 5.31], [2.87, 4.17, 11.09], [0.45, 10.74, 0.06], [0.72, 11.01, 8.13], [0.86, 11.45, 5.33], [6.27, 8.24, 6.77], [11.32, 2.2, 5.45], [1.19, 1.96, 0.15], [5.98, 2.82, 3.29], [4.61, 1.8, 11.1], [7.27, 0.29, 1.07], [7.4, 8.73, 9.32], [2.46, 7.71, 6.94], [6.84, 5.32, 2.4], [3.68, 2.75, 2.09], [5.47, 4.32, 0.16], [7.34, 11.2, 3.84], [7.3, 10.93, 7.37], [8.89, 9.68, 1.65], [1.48, 3.48, 3.84], [0.66, 7.28, 0.23], [2.92, 1.26, 4.23], [3.89, 10.64, 11.26], [11.28, 2.16, 2.64], [6.81, 8.63, 3.46], [8.08, 1.67, 5.45], [6.5, 2.18, 7.73], [10.93, 2.31, 8.2], [0.13, 5.99, 3.64], [8.34, 9.31, 5.76], [2.35, 5.34, 2.12], [5.68, 6.43, 4.72], [10.28, 8.48, 4.21], [4.89, 0.34, 2.18], [9.08, 8.0, 7.76]], "Ta": [[2.01, 5.79, 0.27], [5.95, 4.61, 3.96], [3.47, 0.56, 6.23], [6.95, 7.73, 5.1], [11.37, 4.36, 2.87], [7.22, 10.11, 2.2], [0.02, 1.01, 7.07], [0.12, 0.8, 1.02], [2.12, 6.27, 8.22], [7.12, 5.2, 0.44], [1.71, 9.35, 7.72], [8.49, 7.2, 9.85], [8.52, 11.27, 5.39], [0.96, 1.49, 4.06], [5.4, 0.13, 0.28], [10.08, 7.78, 6.1], [0.11, 9.89, 4.34]]}}, "density": {"method": "The volume that VASP's r²SCAN+rVV10 gave after the learned potential's quench.", "known_error": "It was 4% from the measured density (root mean square) in 45 oxide glasses and dense films.", "g_per_cm3": 6.2}, "thermal_conductivity": {"method": "Calculated by the harmonic theory of Allen and Feldman, in r²SCAN+rVV10 without spin, by our plane-wave PAW DFT code. That relaxed the cell's atoms again at its volume, to 0.003 eV/Å, and found its force constants by perturbation theory, at 500 eV and Γ. They were interpolated to 4×4×4 wavevectors, with the long-ranged forces of the Born charges. A mode's diffusivity sums its couplings to the others by the heat flux, and we gave that sum's delta function a Gaussian's standard deviation of 1.1 meV, which is four spacings of the lower half of the modes. The modes have Bose–Einstein statistics, and the structure is frozen at every temperature. Anharmonicity, the long free paths of sound waves, any electrons' heat and a film's interfaces are left out.", "known_error": "It usually reads low, and it failed its check on films. For about 55 bulk oxide glasses at room temperature, it gave a median 0.8 of the measured value, and 0.65 to 1.1 for eight in ten. About a quarter of those were measured as diffusivities, which we multiplied by our own heat capacities. For 19 oxide and nitride films the median was 0.8 too, but that range was 0.5 to 1.6, and it predicted the changes between one laboratory's films no better than assuming none. In–Zn and In–Ga–Zn oxides read 0.45 to 0.75, and no oxide of Hf or Zr could be checked. Other temperatures are nearly unchecked, and the cold values can be much lower still, as Si₃N₄'s was at 100 K.", "at_300_k_w_per_m_k": 0.501, "along_x_y_and_z_at_300_k_w_per_m_k": [0.511, 0.491, 0.502], "by_temperature_w_per_m_k": {"100 K": 0.285, "150 K": 0.366, "200 K": 0.425, "250 K": 0.469, "300 K": 0.501, "400 K": 0.544, "500 K": 0.569, "600 K": 0.584}}, "dielectric_response": {"method": "Perturbation theory in r²SCAN+rVV10 by our DFT code, on a shifted 2×2×2 mesh, with the ions' part from the harmonic modes at Γ. One soft mode can dominate that part in a cell.", "known_error": "These weren't themselves checked against measurements. In 356 oxide cells both constants were a median 2% above those of a method in VASP, whose static constant erred by about 25% against measured oxides. That one was 1.6 to 1.8 times too high for five of nine films with much La or Zr, and only 0.4 to 0.6 of the four highest measured constants, those of Nb₂O₅, SrTa₂O₆, LaLuO₃ and a bismuth borate.", "electronic_dielectric_constant": 3.42, "static_dielectric_constant": 11.8, "mean_born_charges_e": {"Al": 2.96, "Ba": 2.82, "O": -2.13, "Ta": 5.01}}, "run_times": ["r²SCAN+rVV10 relaxation, perturbation theory with a field and Allen–Feldman sums in our DFT code (97 atoms): 631 s on 16 vCPUs (AMD EPYC)."]}